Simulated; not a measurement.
{"formula": "CsAuBr3", "space_group": "I4/mmm", "property": "the gap in a hybrid made for molecules, with unscreened exchange at long range", "method": {"name": "a long-range corrected hybrid, starting from the crystal as relaxed in r²SCAN+rVV10", "program": "dft", "settings": {"hybrid": "LC-wPBE"}, "run_in": "LC-ωPBE", "as_run": ["The DFT code calculated the crystal as relaxed in r²SCAN+rVV10, with no atom moved, in LC-ωPBE, which has no exact exchange at short range and 100% at long range, on PBE."], "in_general": "CAM-B3LYP (Yanai et al., 2004) and LC-ωPBE (Vydrov and Scuseria, 2006) lack a crystal's screening. Spin–orbit coupling and zero-point motion are left out. Allowing for those, in our tests CAM-B3LYP's gaps were 1 to 3 eV too wide in semiconductors and main-group oxides, and LC-ωPBE's 4 to 5, reaching 5 and 7 with partly filled d shells. CAM-B3LYP was within about 1 eV in alkali halides and alkaline-earth fluorides. The DFT code gives the levels and the moments. Our own scripts find the band edges, taking levels between the k-mesh's points from a like hybrid of shorter range."}, "notes": ["The DFT code calculated the crystal as relaxed in r²SCAN+rVV10, with no atom moved, in LC-ωPBE, which has no exact exchange at short range and 100% at long range, on PBE."], "values": {"band_gap_by_LC-ωPBE_in_eV": 4.51}, "structure": {"cell": {"a": 7.677, "c": 11.26}, "sites": [["Cs", "4d", 0, 0.5, 0.25], ["Au", "2a", 0, 0, 0], ["Au", "2b", 0, 0, 0.5], ["Br", "4e", 0, 0, 0.2174], ["Br", "8h", 0.2704, 0.2704, 0]], "relaxed_in": "r²SCAN+rVV10", "starting_structure": "a calculated one from the Materials Project"}, "notes_on_the_results": {"notes": ["Band gap (LC-ωPBE): 4.51 eV, indirect, from a point near k = (0.4, 0, 0) to a point near k = (0.49, 0, 0.08). At their nearest, the two edges' k-points lie 0.09 Å⁻¹ apart. The least direct gap is 4.56 eV, at a point near k = (0.45, 0, 0.03). r²SCAN+rVV10's own gap is 0.42 eV, and its least direct gap is 0.46 eV. Here k is in the reciprocal axes of the conventional cell."]}, "run_times": {"this_calculation": ["LC-ωPBE single point (10 atoms, 75 k-points): 54 s on 16 vCPUs (AMD EPYC).", "The DFT code, double-range-separated hybrid single point with band energies (10 atoms, 75 k-points, bands at 3 k-points): 3.1 min on 16 vCPUs (AMD EPYC).", "Together these used 65 vCPU-minutes."]}}